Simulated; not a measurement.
{"material": "amorphous SiO₂/largely crystalline HfO₂ with an oxide layer of Pa, at 3.6×10¹⁴ cations/cm²", "family": "thinner and thicker dipole layers between amorphous silica and largely crystalline hafnia", "design": {"dopant": "Pa", "codopant": null, "share": 50, "cations": 4}, "added_cations_1e14_per_cm2": {"Pa": 3.63}, "method": "Learned potentials made this structure. NEP89 quenched the two films, and PET-MAD relaxed them, and then, with every mass set to 25 u, melted the middle of the stack at 5000 K, held it at 3200 K for 4.5 ps, cooled it to 1400 K in 9 ps and then to 100 K, and relaxed it. r²SCAN at 500 eV (PAW, Γ point, dipole correction) then relaxed it for up to 12 steps, towards 0.12 eV/Å. Atoms tagged 0 stayed where the potentials put them, and those tagged 2 moved as one body. The undoped stacks' and crystalline oxides' values were calculated beforehand in the DFT code, with the same PAW files. A threshold shift is the vacuum step of a blank, which is the same stack with a layer of HfO₂, less this stack's. The blank's layer has as many cations as this one. What HSE06 adds to the blank is taken from a blank with eight. No cell was tested for whether bonds still join the silica to the hafnia.", "check_against_measurements": "At this dose the method failed its check. With La, Al and Y, mean shifts from the blank were 0.165 V off, where predicting no shift gives 0.166, though the three came out in the measured order. From the stack with no layer, which wasn't the check's zero, they were 0.05 V off. The measured values were interpolated or scaled from other doses, and the other elements and quantities are unchecked at this one. No measured shift was compared for Pa.", "limits": "There is no silicon channel, gate metal or fixed charge, and the layer was put at the interface by hand. The potentials have no explicit long-range electrostatics. PET-MAD's energies favour large dipoles more than r²SCAN's do, so it probably exaggerates differences between layers. The slab's free faces can set its gap. The melt's height is fixed by an assumed volume for each oxide, which the added thickness mostly repeats.", "note": "This is one small glass. Its step scatters from glass to glass by 0.6 to 1.2 V, depending on the layer, so only the mean of many is a prediction. A state's shares are as the DFT code divides it among the atoms, and another division would give other shares.", "zero_of_the_shifts": "The blank only adds HfO₂ to HfO₂, which should shift nothing, yet its vacuum step lies 0.21 ± 0.05 V from that of the stack with no layer, for an unknown cause. So the zero of these shifts is unsure by about that much, and those from the blank were mostly more negative than the measured ones.", "threshold_shift_of_all_cells_V": {"mean": -0.233, "standard_error": 0.067, "cells": 126, "mean_from_the_stack_with_no_layer": -0.027}, "left_out_of_the_mean_because": "the gap was under 0.2 eV", "r2SCAN": {"vacuum_step_hafnia_less_silica_eV": -3.071, "slab_gap_eV": 0.024, "highest_filled_state_shares": {"Si": 0.04, "O": 0.96, "Hf": 0.0, "Pa": 0.0}, "lowest_empty_state_shares": {"Si": 0.0, "O": 0.11, "Hf": 0.01, "Pa": 0.88}, "threshold_shift_V": 1.265, "largest_force_left_eV_per_angstrom": 0.183, "dopants": {"Pa": {"effective_coordination_number": 5.26, "oxygen_bond_angstrom": 2.196, "share_of_its_oxygens_on_Si": 0.17, "share_of_its_oxygens_on_Hf": 0.83}}, "Si_O_Si_bridges": 45, "oxygens_on_one_Si": 7, "O_O_bonds": 0}, "structure_from_the_learned_potentials": {"cell_angstrom": [10.5, 10.5, 28.0], "elements": "Si O O Si O O Si O O O O O O O O O O O Si Si O Si O O O O Si Si O O Si O O Si Si O Si O Si Si O O O O Si Si O O O O O O O Si Si O O O Si Si Si O O Si O O O Si O O O Si O Hf Hf O Hf O O O Hf O O Hf O O O O O O Hf Hf Hf O O O O Hf O Hf Hf O O Hf Hf O O Hf O Hf Hf O Hf O Hf O Hf O O O O O Hf O O Hf O O O Hf O O O O O O O O O O O Hf O Hf Pa Pa O Pa O O Pa O O O O O O O", "tags": "11011001011100100110111101100100010001010000011110010010001101101000101011122212211221222112121122221112122112222112111122112212112121122122111211111111111111", "positions_angstrom": [[2.836, 9.665, 10.862], [3.65, 6.713, 9.718], [6.627, 9.704, 5.354], [8.482, 3.046, 11.023], [8.168, 7.133, 12.11], [6.718, 4.893, 7.548], [4.509, 2.993, 8.261], [5.86, 2.963, 9.12], [7.6, 8.615, 7.646], [1.407, 4.06, 12.872], [5.466, 7.251, 11.666], [7.708, 1.605, 10.812], [5.556, 5.339, 5.21], [1.045, 4.351, 5.871], [4.06, 9.755, 9.804], [8.348, 3.036, 8.211], [1.243, 9.675, 5.485], [7.686, 4.286, 10.279], [1.478, 5.281, 11.814], [0.204, 8.68, 6.261], [3.056, 8.327, 11.717], [10.358, 10.23, 13.483], [2.622, 1.996, 13.733], [10.011, 7.796, 10.156], [4.457, 6.346, 7.33], [8.756, 0.383, 12.805], [3.877, 7.012, 11.284], [7.862, 9.688, 6.431], [9.864, 2.401, 6.174], [1.311, 4.784, 10.283], [4.021, 10.445, 8.37], [7.293, 3.114, 5.763], [2.915, 6.08, 5.237], [0.928, 3.252, 9.854], [3.371, 5.82, 8.393], [4.822, 3.277, 6.681], [7.117, 3.914, 8.791], [3.059, 0.353, 11.912], [1.555, 5.878, 6.127], [6.797, 8.087, 12.172], [3.652, 4.265, 8.81], [3.831, 10.454, 5.25], [1.917, 5.953, 7.708], [3.85, 1.557, 8.46], [6.113, 4.17, 6.209], [2.033, 1.561, 12.242], [7.154, 9.433, 11.312], [0.154, 6.238, 12.094], [8.573, 3.283, 12.618], [1.891, 1.73, 6.103], [5.171, 9.845, 7.389], [1.922, 2.336, 10.801], [8.015, 0.734, 6.919], [0.844, 2.901, 6.608], [9.739, 7.527, 11.719], [9.223, 9.119, 5.753], [2.683, 10.059, 7.535], [0.941, 3.118, 8.221], [10.494, 9.188, 9.452], [8.276, 0.135, 11.201], [2.395, 0.167, 6.048], [2.993, 5.877, 12.078], [2.254, 7.318, 18.649], [8.362, 2.306, 6.74], [1.409, 9.668, 10.116], [4.749, 7.971, 5.331], [0.517, 7.113, 5.87], [4.431, 6.442, 5.716], [9.389, 10.26, 10.057], [0.293, 8.938, 7.868], [9.96, 2.923, 10.41], [5.069, 9.499, 5.79], [0.057, 6.174, 16.92], [5.94, 2.054, 18.611], [8.918, 7.397, 17.376], [3.631, 9.116, 20.97], [4.749, 7.368, 21.259], [6.114, 0.365, 22.731], [10.368, 9.021, 17.024], [3.63, 5.621, 20.971], [4.746, 0.366, 21.256], [4.967, 3.866, 19.24], [5.2, 8.832, 16.905], [7.412, 9.11, 22.36], [3.631, 2.118, 20.969], [7.931, 5.868, 16.392], [8.882, 5.614, 20.971], [6.158, 2.11, 20.773], [8.556, 0.36, 22.782], [10.004, 3.611, 14.921], [6.323, 9.637, 15.314], [2.164, 9.115, 22.364], [0.968, 5.676, 18.659], [3.307, 3.868, 22.783], [10.162, 7.423, 19.118], [1.977, 4.197, 17.758], [8.556, 3.859, 22.78], [4.746, 3.869, 21.257], [8.561, 7.362, 22.788], [7.409, 2.11, 22.357], [1.167, 9.214, 18.611], [7.266, 3.54, 14.874], [4.522, 10.409, 14.834], [2.161, 2.117, 22.359], [3.801, 7.345, 17.3], [0.865, 3.867, 22.733], [8.883, 9.11, 20.97], [1.042, 7.737, 15.515], [1.762, 2.184, 16.124], [10.0, 7.362, 21.262], [9.996, 3.862, 21.257], [0.912, 9.105, 20.779], [7.412, 5.611, 22.36], [10.122, 8.815, 12.624], [6.302, 9.146, 18.633], [3.313, 7.369, 22.79], [9.005, 0.25, 17.033], [4.943, 7.382, 19.1], [4.035, 4.122, 14.946], [5.011, 0.251, 19.144], [6.16, 9.108, 20.775], [6.119, 7.362, 22.733], [5.72, 3.853, 16.067], [0.754, 5.945, 14.481], [6.115, 3.865, 22.731], [2.161, 5.617, 22.363], [2.102, 0.489, 18.137], [0.908, 2.11, 20.775], [5.011, 2.169, 16.832], [8.644, 2.138, 14.275], [6.159, 5.612, 20.775], [10.173, 0.193, 19.01], [0.909, 5.611, 20.777], [7.472, 0.768, 15.449], [10.278, 3.995, 19.151], [3.307, 0.368, 22.781], [8.881, 2.109, 20.967], [7.701, 9.004, 16.846], [0.87, 7.361, 22.738], [0.866, 0.367, 22.732], [7.426, 7.25, 18.735], [6.246, 5.493, 18.675], [2.683, 6.5, 15.863], [9.997, 0.361, 21.257], [2.031, 4.141, 14.948], [2.708, 0.46, 15.478], [9.43, 7.566, 15.113], [9.132, 5.515, 14.732], [9.926, 0.503, 14.942], [7.395, 0.534, 18.312], [0.939, 2.308, 18.339], [5.116, 5.684, 17.022], [2.433, 8.927, 16.683], [9.736, 2.061, 17.147], [6.587, 8.49, 13.746], [6.953, 3.765, 17.802], [1.259, 9.468, 14.367], [0.608, 0.892, 12.602]]}, "structure_after_r2SCAN": {"cell_angstrom": [10.5, 10.5, 28.0], "elements": "Si O O Si O O Si O O O O O O O O O O O Si Si O Si O O O O Si Si O O Si O O Si Si O Si O Si Si O O O O Si Si O O O O O O O Si Si O O O Si Si Si O O Si O O O Si O O O Si O Hf Hf O Hf O O O Hf O O Hf O O O O O O Hf Hf Hf O O O O Hf O Hf Hf O O Hf Hf O O Hf O Hf Hf O Hf O Hf O Hf O O O O O Hf O O Hf O O O Hf O O O O O O O O O O O Hf O Hf Pa Pa O Pa O O Pa O O O O O O O", "tags": "11011001011100100110111101100100010001010000011110010010001101101000101011122212211221222112121122221112122112222112111122112212112121122122111211111111111111", "positions_angstrom": [[2.861, 9.532, 10.88], [3.59, 6.773, 9.671], [6.627, 9.704, 5.354], [8.441, 2.999, 10.958], [8.255, 6.925, 12.071], [6.718, 4.893, 7.548], [4.509, 2.993, 8.261], [5.858, 2.97, 9.125], [7.6, 8.615, 7.646], [1.367, 4.166, 12.807], [5.633, 7.022, 11.428], [7.688, 1.558, 10.672], [5.556, 5.339, 5.21], [1.045, 4.351, 5.871], [4.048, 9.768, 9.812], [8.348, 3.036, 8.211], [1.243, 9.675, 5.485], [7.676, 4.284, 10.276], [1.631, 5.314, 11.7], [0.204, 8.68, 6.261], [3.326, 8.273, 11.778], [10.157, 10.213, 13.377], [2.377, 1.909, 13.706], [9.8, 7.776, 10.053], [4.457, 6.346, 7.33], [8.6, 0.345, 12.671], [4.011, 6.931, 11.208], [7.862, 9.688, 6.431], [9.864, 2.401, 6.174], [1.363, 4.742, 10.224], [4.021, 10.445, 8.37], [7.293, 3.114, 5.763], [2.915, 6.08, 5.237], [0.914, 3.226, 9.838], [3.371, 5.82, 8.393], [4.822, 3.277, 6.681], [7.117, 3.914, 8.791], [2.911, 0.244, 11.92], [1.555, 5.878, 6.127], [6.886, 7.925, 11.968], [3.652, 4.265, 8.81], [3.831, 10.454, 5.25], [1.917, 5.953, 7.708], [3.85, 1.557, 8.46], [6.113, 4.17, 6.209], [1.894, 1.454, 12.193], [7.26, 9.265, 11.119], [0.548, 6.512, 11.878], [8.438, 3.238, 12.562], [1.891, 1.73, 6.103], [5.171, 9.845, 7.389], [1.873, 2.277, 10.786], [8.015, 0.734, 6.919], [0.844, 2.901, 6.608], [9.785, 7.473, 11.621], [9.223, 9.119, 5.753], [2.683, 10.059, 7.535], [0.941, 3.118, 8.221], [10.479, 9.117, 9.426], [8.259, 0.082, 11.041], [2.395, 0.167, 6.048], [3.186, 5.751, 11.974], [1.754, 7.127, 18.361], [8.362, 2.306, 6.74], [1.413, 9.349, 10.196], [4.749, 7.971, 5.331], [0.517, 7.113, 5.87], [4.431, 6.442, 5.716], [9.491, 10.298, 10.016], [0.293, 8.938, 7.868], [9.949, 2.945, 10.428], [5.069, 9.499, 5.79], [-0.476, 5.96, 16.624], [5.417, 1.873, 18.293], [8.425, 7.214, 17.083], [3.091, 8.95, 20.633], [4.209, 7.201, 20.922], [5.574, 0.198, 22.394], [9.931, 8.833, 16.757], [3.09, 5.455, 20.634], [4.206, 0.2, 20.92], [4.439, 3.697, 18.899], [4.758, 8.639, 16.565], [6.872, 8.944, 22.023], [3.091, 1.952, 20.632], [7.408, 5.694, 16.113], [8.342, 5.447, 20.634], [5.618, 1.944, 20.436], [8.016, 0.194, 22.445], [9.678, 3.535, 14.822], [5.979, 9.46, 15.003], [1.624, 8.948, 22.027], [0.454, 5.526, 18.334], [2.767, 3.702, 22.446], [9.646, 7.229, 18.814], [1.472, 4.069, 17.402], [8.016, 3.693, 22.444], [4.206, 3.703, 20.92], [8.021, 7.196, 22.451], [6.869, 1.944, 22.02], [0.75, 9.049, 18.304], [6.875, 3.4, 14.618], [4.239, 10.247, 14.509], [1.621, 1.951, 22.022], [3.316, 7.195, 16.988], [0.325, 3.701, 22.396], [8.343, 8.944, 20.633], [0.526, 7.698, 15.202], [1.3, 1.995, 15.983], [9.46, 7.196, 20.925], [9.456, 3.696, 20.921], [0.372, 8.939, 20.443], [6.872, 5.445, 22.023], [9.948, 8.756, 12.594], [5.806, 8.985, 18.311], [2.773, 7.203, 22.453], [8.549, 0.07, 16.781], [4.412, 7.221, 18.775], [3.553, 4.062, 14.782], [4.474, 0.084, 18.798], [5.62, 8.942, 20.439], [5.579, 7.196, 22.396], [5.274, 3.694, 15.743], [0.117, 5.868, 14.196], [5.575, 3.699, 22.394], [1.621, 5.451, 22.026], [1.651, 0.346, 17.97], [0.368, 1.944, 20.438], [4.487, 1.955, 16.464], [8.358, 2.02, 14.177], [5.619, 5.446, 20.438], [9.69, 0.06, 18.673], [0.369, 5.445, 20.44], [7.076, 0.605, 15.195], [9.796, 3.821, 18.83], [2.767, 0.202, 22.444], [8.341, 1.943, 20.63], [7.249, 8.873, 16.631], [0.33, 7.195, 22.401], [0.326, 0.2, 22.395], [6.902, 7.082, 18.434], [5.745, 5.334, 18.339], [2.108, 6.356, 15.574], [9.457, 0.195, 20.921], [1.539, 4.096, 14.907], [2.577, 0.432, 15.418], [8.911, 7.458, 14.946], [8.63, 5.382, 14.445], [9.579, 0.367, 14.834], [6.876, 0.385, 18.045], [0.395, 2.118, 18.038], [4.647, 5.542, 16.694], [2.005, 8.776, 16.495], [9.157, 1.932, 16.88], [6.487, 8.343, 13.497], [6.43, 3.57, 17.493], [1.011, 9.485, 14.267], [0.421, 0.863, 12.502]]}, "run_times": ["melt and quench of 2 cells with the learned potential PET-MAD, 64 runs (158 atoms): 2,570 to 5,644 s each on 4 vCPUs (AMD EPYC, Intel Xeon).", "r²SCAN relaxation, 128 runs (158 atoms): 248 to 4,506 s each on 16 vCPUs (AMD EPYC, Intel Xeon).", "HSE06 single point, 4 runs (158 atoms): 393 to 903 s each on 16 vCPUs (AMD EPYC, Intel Xeon)."]}